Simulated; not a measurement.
{"material": "amorphous Bi₆₁Zr₃₁Ba₈ oxide", "nominal_atomic_percent": {"Ba": 3.06, "Bi": 23.33, "O": 61.76, "Zr": 11.85}, "how_its_cells_were_made": "The learned potential PET-MAD-S 1.6 cooled 6 melts of about 101 atoms (starting temperature 4000 to 4400 K) at 87 to 96 K/ps, with its pressure corrected to DFT's, to 45% of their starting temperature, and then to 300 K in a few ps. VASP, in r²SCAN+rVV10 without spin, then relaxed each glass's atoms and volume at 0 K. Springs kept the hot anions from pairing. So fast a quench leaves more disorder than a real glass has, and the composition may really crystallise or unmix.", "cells": 6, "density": {"method": "The volume that VASP's r²SCAN+rVV10 gave after the learned potential's quench.", "known_error": "It was 4% from the measured density (root mean square) in 45 oxide glasses and dense films.", "caution": "Some of these results are doubtful; see the notes after them.", "g_per_cm3": 7.13, "notes_on_the_results": {"caution": ["In cell 1, 13% of the volume lies over 2.2 Å from any atom, where another cell of this glass has 1%. Such holes can put the density, the conductivity and the dielectric constants far under a dense film's."]}}, "thermal_conductivity": {"method": "Calculated by the harmonic theory of Allen and Feldman, in r²SCAN+rVV10 without spin, by our plane-wave PAW DFT code. That relaxed each cell's atoms again at its volume, to 0.003 eV/Å, and found its force constants by perturbation theory, at 500 eV and Γ. They were interpolated to 4×4×4 wavevectors, with the long-ranged forces of the Born charges. A mode's diffusivity sums its couplings to the others by the heat flux, and we gave that sum's delta function a Gaussian's standard deviation of 0.81 to 0.88 meV, which is four spacings of the lower half of the modes. The modes have Bose–Einstein statistics, and the structure is frozen at every temperature. Anharmonicity, the long free paths of sound waves, any electrons' heat and a film's interfaces are left out.", "known_error": "It usually reads low, and it failed its check on films. For about 55 bulk oxide glasses at room temperature, it gave a median 0.8 of the measured value, and 0.65 to 1.1 for eight in ten. About a quarter of those were measured as diffusivities, which we multiplied by our own heat capacities. For 19 oxide and nitride films the median was 0.8 too, but that range was 0.5 to 1.6, and it predicted the changes between one laboratory's films no better than assuming none. In–Zn and In–Ga–Zn oxides read 0.45 to 0.75, and no oxide of Hf or Zr could be checked. Other temperatures are nearly unchecked, and the cold values can be much lower still, as Si₃N₄'s was at 100 K.", "numerical_tests": "In tests on three to fourteen oxide cells each, other k-points, a higher cutoff or HSE06 moved the value at 300 K by under 2%. Twice the atoms moved Al₂O₃'s by 2%, and SiO₂'s by −1 ± 8%. VASP's force constants, with our own sum, agreed within 3% in two cells.", "cautions": ["Some of these results are doubtful; see the notes after them."], "at_300_k_w_per_m_k": 0.522, "its_standard_error_over_the_cells": 0.03, "by_cell_at_300_k_w_per_m_k": {"1": 0.432, "2": 0.56, "3": 0.623, "4": 0.48, "5": 0.535, "6": 0.501}, "thermal_diffusivity_at_300_k_mm2_per_s": 0.262, "by_temperature_w_per_m_k": {"100 K": 0.278, "150 K": 0.373, "200 K": 0.441, "250 K": 0.489, "300 K": 0.522, "400 K": 0.561, "500 K": 0.582, "600 K": 0.595}, "notes_on_the_results": {"cautions": ["In cell 4, some interpolated modes away from Γ are imaginary, and are left out."]}}, "minimum_thermal_conductivity": {"method": "Cahill and Pohl's formula, for comparison, with the speeds of sound from Voigt's averages of VASP's r²SCAN+rVV10 elastic constants. For those a learned potential proposed how the ions follow a strain.", "known_error": "For about 75 oxides and nitrides, the value at 300 K was a median 1.0 times the measured one, and 0.7 to 1.6 for eight in ten. Such cells' Young's moduli average about a fifth under the measured ones, so the speeds are probably a tenth low.", "longitudinal_and_transverse_speeds_km_per_s": [3.16, 1.74], "at_300_k_w_per_m_k": 0.53, "at_high_temperature_w_per_m_k": 0.55}, "thermodynamics": {"method": "Our harmonic sums over the same r²SCAN+rVV10 modes of our DFT code, at constant volume.", "known_error": "They weren't checked against measurements. They leave out anharmonicity, expansion, the glass transition and the configurational entropy.", "heat_capacity_j_per_g_k": {"100 K": 0.144, "150 K": 0.196, "200 K": 0.233, "250 K": 0.26, "300 K": 0.278, "400 K": 0.301, "500 K": 0.313, "600 K": 0.32}, "vibrational_entropy_at_300_k_j_per_k_and_mole_of_atoms": 26.4, "zero_point_energy_mev_per_atom": 54.1}, "vibrations": {"method": "Our sums over the same harmonic r²SCAN+rVV10 modes and Allen–Feldman diffusivities of our DFT code, with the cells pooled. A participation ratio is 1 where all atoms share a mode's energy equally.", "known_error": "They weren't checked against measurements. In four cells of various glasses, VASP's wavenumbers agreed within about 5 cm⁻¹ (root mean square). So small a cell describes the lowest band poorly, and overstates a localised mode's participation ratio.", "columns": ["per cent of the modes", "their mean diffusivity in mm²/s", "per cent of the conductivity at 300 K", "their mean participation ratio at Γ", "per cent of the infrared intensity at Γ, by the Born charges of every cell"], "by_wavenumber_per_cm": {"0 to 50": [6.1, 0.41, 11.6, 0.2, 0.5], "50 to 100": [14.4, 0.258, 17.1, 0.23, 2.1], "100 to 150": [10.8, 0.225, 10.9, 0.32, 4.3], "150 to 200": [9.0, 0.232, 9.2, 0.35, 6.6], "200 to 250": [8.4, 0.259, 9.2, 0.33, 9.7], "250 to 300": [7.6, 0.268, 8.2, 0.33, 12.3], "300 to 350": [6.7, 0.26, 6.6, 0.3, 10.4], "350 to 400": [7.0, 0.258, 6.4, 0.27, 12.7], "400 to 450": [6.5, 0.272, 5.8, 0.26, 10.7], "450 to 500": [6.1, 0.272, 5.1, 0.25, 11.0], "500 to 550": [5.5, 0.251, 3.9, 0.24, 8.2], "550 to 600": [4.1, 0.265, 2.8, 0.22, 5.1], "600 to 650": [3.2, 0.293, 2.2, 0.21, 3.6], "650 to 700": [2.6, 0.182, 1.0, 0.15, 1.5], "700 to 750": [1.6, 0.065, 0.2, 0.09, 1.0], "750 to 800": [0.5, 0.023, 0.0, 0.05, 0.3]}}, "dielectric_response": {"method": "Perturbation theory in r²SCAN+rVV10 by our DFT code, on a shifted 2×2×2 mesh, with the ions' part from the harmonic modes at Γ. One soft mode can dominate that part in a cell, so these are medians over every cell.", "known_error": "These weren't themselves checked against measurements. In 356 oxide cells both constants were a median 2% above those of a method in VASP, whose static constant erred by about 25% against measured oxides. That one was 1.6 to 1.8 times too high for five of nine films with much La or Zr, and only 0.4 to 0.6 of the four highest measured constants, those of Nb₂O₅, SrTa₂O₆, LaLuO₃ and a bismuth borate.", "electronic_dielectric_constant": 4.74, "static_dielectric_constant": 24.7, "mean_born_charges_e": {"Ba": 2.84, "Bi": 3.76, "O": -2.55, "Zr": 5.2}}, "run_times": ["r²SCAN+rVV10 relaxation, perturbation theory with a field and Allen–Feldman sums in our DFT code, 6 runs (97 to 102 atoms): 709 to 1,099 s each on 16 vCPUs (AMD EPYC)."]}